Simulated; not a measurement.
{"formula": "La5YAl6", "space_group": "Immm", "property": "plasma frequency and Fermi velocity", "method": {"name": "r²SCAN", "program": "The DFT code and BoltzTraP2 26.3.1", "known_error": "In our tests on 28 metals, its plasma frequencies missed the measured ones by 13% in the median and were mostly too high, most of all in the magnets Fe and FeSn, at 1.7 and 2.6 times the measured."}, "notes": ["BoltzTraP2 interpolated the bands from 308 irreducible k-points. The sums over the Fermi surface are at 300 K, without spin–orbit coupling. The plasma frequency is Drude's, unscreened. All electrons are taken to have one mean free path λ, which isn't calculated. Correlations that make electrons heavier are left out."], "structure": {"cell": {"a": 5.361, "b": 7.482, "c": 16.099}, "sites": [["La", "2a", 0, 0, 0], ["La", "4i", 0, 0, 0.3223], ["La", "4j", 0.5, 0, 0.1613], ["Y", "2d", 0.5, 0, 0.5], ["Al", "4h", 0, 0.22, 0.5], ["Al", "8l", 0, 0.2658, 0.1603]], "relaxed_in": "r²SCAN", "starting_structure": "a calculated one from the Alexandria database"}, "values": {"plasma_frequency_eV": 2.79, "rms_fermi_velocity_1e5_m_per_s": 5.13, "resistivity_times_mean_free_path_1e-16_ohm_m2": 35.9, "lowest_plasma_frequency_eV": 2.61, "highest_plasma_frequency_eV": 3.04, "resistivity_times_mean_free_path_along_best_axis_1e-16_ohm_m2": 30.7, "resistivity_times_mean_free_path_along_worst_axis_1e-16_ohm_m2": 41.7}, "ground_state": {"method": "r²SCAN", "program": "dft", "energy_above_hull_meV_per_atom": 78, "magnetic_order": "none"}, "notes_on_the_results": {"notes": ["The plasma frequency is 3.04 eV along a, 2.70 along c and 2.61 along b, with a root mean square of 2.79. On their own k-mesh, these sums have 0.30 states per eV and atom at the Fermi level.", "The resistivity times λ is 30.7 × 10⁻¹⁶ Ω m² along a, 37.0 along c and 41.7 along b, with a harmonic mean of 35.9."]}, "run_times": {"this_property": ["r²SCAN single point with band energies, 5 runs (12 atoms, 144 k-points): from 13 s (bands at 48 k-points) to 27 s (bands at 320 k-points) on 16 vCPUs (AMD EPYC), summing to 99 s.", "BoltzTraP2, band interpolation and Boltzmann transport, 3 runs (12 atoms): from 2 s (6 bands, 48 irreducible k-points) to 4 s (8 bands, 308 irreducible k-points) on 4 vCPUs (AMD EPYC), summing to 9 s.", "Together these used 27 vCPU-minutes."]}}